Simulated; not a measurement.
{"formula": "CsTmS2", "space_group": "R-3m", "property": "point defect", "of": {"defect": "interstitial S"}, "method": {"name": "HSE06 supercell at one k-point, with the atoms held where r²SCAN+rVV10 left them after a search in PBEsol, and corrected for its size", "program": "VASP 6.6.1, with our DFT code for the band gap and the permittivities, and pydefect 0.10.1 for the correction"}, "notes": ["Charges from +2 to −2 were calculated, in a supercell of 48 atoms whose images lie 11.5 Å apart. There, at one mean-value k-point, away from Γ, VASP relaxed 16 defect structures with PBEsol, and then, with r²SCAN+rVV10, the best at each charge that the defect held. A relaxation stops, often at its first step in the second functional, once it is predicted to gain under 4 meV more in the first or 8 meV in the second, and that gain is counted. One that runs out of steps may have up to 50 meV left. The size correction (after Kumagai and Oba) uses a static permittivity of 8.8 to 12.7 by axis.", "Only its likeliest places were calculated, so a lower one may have been missed. Only the nearest neighbours are listed, so longer bonds may be left out.", "The remaining notes are on the crystal's structure and ground state.", "Tm is calculated as trivalent, with its 4f electrons held in the core, so their moment and levels are left out. Its PAW file is pslibrary's, regenerated with an added f projector that was set by agreement with VASP.", "Tm's empty 4f level may really lie below the conduction band, and narrow the gap.", "The gap in r²SCAN+rVV10 is usually too narrow, unless a real 4f level lies inside it."], "caution": "Some of these results are doubtful; see the notes after them.", "structure": {"cell": {"a": 3.995, "c": 23.999}, "sites": [["Cs", "3a", 0, 0, 0], ["Tm", "3b", 0, 0, 0.5], ["S", "6c", 0, 0, 0.2269]], "relaxed_in": "r²SCAN+rVV10", "starting_structure": "a calculated one from the Materials Project"}, "values": {"host_band_gap_eV": 3.0, "stable_charges": [2, 0, -2], "transition_levels": [{"charges": "+2/0", "above_valence_band_eV": 0.45, "below_conduction_band_eV": 2.55}, {"charges": "0/-2", "above_valence_band_eV": 2.99, "below_conduction_band_eV": 0.01}]}, "ground_state": {"method": "r²SCAN+rVV10", "program": "our DFT code", "energy_above_hull_meV_per_atom": 0, "magnetic_order_without_4f_moments": "none"}, "notes_on_the_results": {"notes": ["VASP then ran HSE06 on six of the defect's structures and on the perfect cell, with the atoms held. Those are the states that were stable in r²SCAN or might become so, and the hybrid hasn't tested any other charge. The valence-band top is the perfect cell's highest level, moved by r²SCAN's step from its k-point to the true top, and the gap of 3.0 eV is HSE06's by our DFT code. The 4f electrons of Tm are held in the core, so any band edge, level or trapping that they would bring is left out.", "As the Fermi level rises through the gap, the defect's charge goes from +2 to 0, then −2. (+2/0) lies 0.45 eV above the valence-band top and 2.55 eV below the conduction-band bottom. It takes more than one electron at once (negative U), and there the charge +1 lies 0.13 eV higher. (0/−2) lies 2.99 eV above the valence-band top and 0.01 eV below the conduction-band bottom. It takes more than one electron at once (negative U), and there the charge −1 lies 0.34 eV higher.", "Counting from the valence-band top, the study from r²SCAN+rVV10's energies, in the same gap, has (+2/0) at 0.44 eV; (0/−2) at 2.91 eV.", "At a charge of −2, it has 1 Tm at 2.57 Å, 3 Cs at 2.90 Å and 3 S at 3.09 Å. At a charge of 0, it has 1 S at 2.08 Å, and one S atom has moved 1.1 Å away from it. At a charge of +2, it has 2 S at 2.11 Å and 1 Tm at 2.55 Å.", "That near the conduction-band bottom, and at so high a charge, (0/−2) may not lie in the gap at all, given the error of the correction for the cell's size.", "HSE06 often makes so wide a gap too narrow, by a few tenths of an eV or, in the widest, by over 2 eV, so levels may lie further from one edge or both than is given, and one just inside the true gap may be missed.", "Another form of this crystal is 2 meV per atom lower, so this one may be unstable to a distortion that this supercell can't hold."], "on_the_method": {"known_error": "This sort of defect wasn't checked systematically, but donors' levels deeper than 0.1 eV were 0.3 eV from measured ones on average, and anion vacancies' 0.5 eV."}}, "run_times": {"this_property": ["Our DFT code, r²SCAN single point, 2 runs (4 atoms): 5 s (100 k-points) and 6 s (392 k-points) on 4 vCPUs (AMD EPYC).", "Our DFT code, r²SCAN single point with band energies, 3 runs (4 atoms): from 6 s (100 k-points, bands at 13 k-points) to 7 s (100 k-points, bands at 60 k-points) on 4 vCPUs (AMD EPYC), summing to 19 s.", "Our DFT code, HSE06 single point with band energies (4 atoms, 100 k-points, bands at 1 k-point): 16 s on 16 vCPUs (AMD EPYC).", "Our DFT code, r²SCAN DFPT Γ-point phonons, permittivity and Born charges with their ground state (4 atoms, 100 k-points, 240-point k-mesh for the field's response in a reduced basis, 1,600-point k-mesh for the sum of the electric susceptibility): 3.3 min on 4 vCPUs (AMD EPYC).", "pydefect, finite-size charge corrections, 27 runs: 1 to 3 s each on 4 vCPUs, summing to 58 s.", "Its runs, timed or not, include those on the perfect crystal, and the semilocal search for the defect's structures."]}}